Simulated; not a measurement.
{"formula": "BaAl2Te4", "space_group": "P4/nbm", "property": "point defect", "of": {"defect": "La on Ba's site"}, "method": {"name": "r²SCAN+rVV10 supercell at one k-point, searched from several starting structures in PBEsol, corrected for its size, and set against HSE06's band edges", "program": "VASP 6.6.1, with our DFT code for the band edges and the permittivity, and pydefect 0.10.1 for the correction", "known_error": "Twenty donors' levels were 0.15 eV from measured ones on average, but the seven deeper than 0.1 eV were 0.4 off and the worst 1.4; formation energies were 0.5 eV off for Schottky and Frenkel pairs, nearly all in halides, and a like calculation of neutral oxygen vacancies was 0.8 eV off."}, "notes": ["Charges from +1 to −3 were calculated, in a supercell of 56 atoms whose images lie 13.4 Å apart. There, at one mean-value k-point, away from Γ, VASP relaxed 20 defect structures with PBEsol, and then, with r²SCAN+rVV10, the best at each charge that the defect held. A relaxation stops, often at its first step in the second functional, once it is predicted to gain under 4 meV more in the first or 8 meV in the second, and that gain is counted. One that runs out of steps may have up to 50 meV left. The size correction (after Kumagai and Oba) uses a static permittivity of 8.7 to 10.6 by axis.", "Only the nearest neighbours are listed, so longer bonds may be left out.", "The remaining notes are on the crystal's structure and ground state.", "The gap in r²SCAN+rVV10 is typically 20 to 30% too narrow, by our tests.", "With spin–orbit coupling a gap in r²SCAN+rVV10 is usually too narrow, so it needn't be nearer the real one than the gap without."], "caution": "Some of these results are doubtful; see the notes after them.", "structure": {"origin_choice": 2, "cell": {"a": 8.551, "c": 6.709}, "sites": [["Ba", "2a", 0.25, 0.25, 0], ["Al", "2c", 0.75, 0.25, 0], ["Al", "2d", 0.75, 0.25, 0.5], ["Te", "8m", 0.0821, 0.9179, 0.2513]], "relaxed_in": "r²SCAN+rVV10", "starting_structure": "a measured one from the Crystallography Open Database"}, "values": {"host_band_gap_eV": 2.25, "stable_charges": [1, 0], "further_charges_may_be_stable": true, "transition_levels": [{"charges": "+1/0", "above_valence_band_eV": null, "below_conduction_band_eV": null}], "formation_energy_with_fermi_level_at_valence_band_top_eV": {"+1": -1.32, "0": null}, "formation_energy_with_fermi_level_in_mid_gap_eV": -0.2, "growth_for_these_energies": {"favours_the_defect": "most", "chemical_potentials_from_elements_at_0_K_eV": {"La": -3.39, "Ba": -3.9}, "in_equilibrium_with": ["elemental Al", "solid Al₇Te₁₀ from the Materials Project", "solid La₂Te₃ (structure by analogy)"]}, "unpaired_electrons": {"+1": 0, "0": 1}}, "ground_state": {"method": "r²SCAN+rVV10", "program": "our DFT code", "energy_above_hull_meV_per_atom": 0, "magnetic_order": "none"}, "notes_on_the_results": {"notes": ["Aligned by the mean electrostatic potential, HSE06's valence-band top lies 0.23 eV below r²SCAN+rVV10's, and its conduction-band bottom 0.10 eV above r²SCAN+rVV10's, whose gap is 1.93 eV with the supercell's settings. These values leave out spin–orbit coupling, which narrows the ground state's gap by 0.24 eV. Unless it is said below, a deep level stays put while those edges move, so its depth changes by that edge's shift.", "It isn't known whether the defect can turn negative.", "At a charge of +1, it has 8 Te at 3.46 Å and 4 Al at 4.22 Å, where Ba had 8 Te at 3.60 Å and 4 Al at 4.28 Å. At a charge of 0 the defect has the localised electron. 100% of its orbital is on one La. The La's 8 bonds to Te, of 3.46 Å, lengthen by 0.11 Å.", "The following capture's numbers are only for information, and aren't settled, since the energy of one of its two charges isn't. At a charge of 0 the defect can capture a hole from the valence-band top, which frees 1.93 eV. The atoms then move, by 4.6 amu^½ Å in mass-weighted distance, and give 0.31 eV to phonons, so the emission peaks at 1.62 eV. Of that relaxation, 0.08 eV is the correction for the cell's size, mostly for the ions' polarisation beyond it. The motion and its forces are only those within the cell. By the forces that set off that motion, the phonons' mean energy is 17 meV, and so the Huang–Rhys factor is 18. That makes the band 0.17 eV wide at half its height in the cold, and 0.30 eV at 300 K. The two states' parabolas cross 2.1 eV up, which is the classical barrier to capture without light. Any error in HSE06's gap passes into these energies.", "Where La has a partly filled d or f shell, its levels are less sure, since r²SCAN misplaces such a shell. At a charge of −1 the extra electrons spread widely from each of the search's usual starting structures that settled in PBEsol, whose conduction band lies too low. So four distorted starting structures were relaxed again at a k-point where that band lies 0.30 eV higher. None gave a settled structure with those electrons localised in the gap. A DX centre isn't ruled out.", "At a charge of 0 the electron settles on La, whose empty 4f levels r²SCAN puts too low, so that charge's energy and levels aren't settled.", "These numbers aren't settled, and are only for information. With the Fermi level at the valence-band top, the formation energy came out at 0.61 eV at a charge of 0. A localised carrier's energy is from an orbital of the distorted cell without it, and moves with its band edge from r²SCAN to HSE06. Counted from the valence-band top, the runs put the level (+1/0) at 1.93 eV.", "With the Fermi level less than 1.32 eV above the valence-band top its energy is below zero, so it would form until it had pushed the Fermi level back."]}, "run_times": {"this_property": ["Our DFT code, r²SCAN single point, 2 runs (14 atoms): 11 s (24 k-points) and 13 s (72 k-points) on 4 vCPUs (AMD EPYC).", "Our DFT code, r²SCAN single point with band energies (14 atoms, 24 k-points, bands at 34 k-points): 9 s on 16 vCPUs (AMD EPYC).", "Our DFT code, r²SCAN single point with band energies, 2 runs (14 atoms): 11 s (54 k-points, bands at 4 k-points) and 12 s (24 k-points, bands at 11 k-points) on 4 vCPUs (AMD EPYC).", "Our DFT code, HSE06 single point with band energies (14 atoms, 36 k-points, bands at 1 k-point): 1.8 min on 16 vCPUs (Intel Xeon).", "Our DFT code, r²SCAN DFPT Γ-point phonons, permittivity and Born charges with their ground state (14 atoms, 36 k-points, further k-points of its own for the field's response): 14 min on 4 vCPUs (AMD EPYC 7R32).", "pydefect, finite-size charge corrections, 27 runs: 2 to 3 s each on 4 vCPUs (Intel Xeon), summing to 57 s.", "Its runs, timed or not, include those on the perfect crystal, and any on an element, but not those behind its hull of competing phases."]}}